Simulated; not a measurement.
{"step": "CCCHCHO* → CCCHCO* + H*", "face": "Cu(111)", "about": "Part of a network of reactions for the thermal atomic layer deposition of Cu on itself. The slab was cut from the crystal at rev-vdW-DF2's lattice (a = 3.608 Å), and is 6.2 Å thick, with its lowest 50% of atoms held. In rev-vdW-DF2's tests of this slab with Cl, CO and an adatom, a finer k-mesh than the energies' moved an energy of adsorption by up to 0.02 eV (1.4%), a wider cell (where the site was the same) by 0.03 eV (2.2%), and more held layers by 0.04 eV (3.0%), where the percentages are of those energies' mean size.", "method": "Plane-wave PAW DFT in our DFT code. rev-vdW-DF2 made the structures and vibrations, from starts that learned potentials proposed, and r²SCAN+rVV10, optB88-vdW and RPBE are single points on those structures. optB88-vdW is close kin to rev-vdW-DF2, so their agreement shows little, and RPBE has no dispersion, so it binds large fragments too weakly. A star marks what is adsorbed. Each fragment is alone in its cell on a clean face, where a film that grows is crowded and rough. Energies are electronic, with no zero-point energy unless they say so. The slab is Cu64, with its lowest 32 atoms held, in a cell of 0.90 nm² by 25 Å, with a dipole correction. Its k-mesh is 2×2 shifted for structures and 4×4 shifted for energies, which are extrapolated from a Gaussian smearing of 0.2 eV. Each energy had a search for lower electronic states. rev-vdW-DF2's also tested for a magnet, and the other methods have spin only where it found one. Wavenumbers are with the slab held still, so by the reduced mass the stretch of a bond to one of its atoms is too low, by up to about half where that atom is much the lighter. Reactants and products are each at their lowest found, and apart, from runs that aren't among those timed here. Atoms count as bonded within 1.22 times the sum of their covalent radii plus 0.1 Å, and hollows of different stacking aren't told apart.", "search": "The learned potential PET-MAD began 18 scans and 40 guesses with the bonds half made, and refined the lowest, which it also tried at 24 other places. Another learned potential climbed from 32 copies of the lowest tops. DFT tried 4 of the lowest paths, and a lower one may exist. Moves between sites and conformers are taken to be faster than the step. One calculator jumped between all these structures, which is the likely cause of any warning on its trajectory's energy.", "known_errors": ["Against 15 barriers of small molecules on Ru, Rh, Ir and NiAl, derived from measurements (three are those of functionals that match molecular beams, one of them RPBE), the mean absolute error was 0.41 eV (46% of the mean size) in rev-vdW-DF2, 0.50 (55%) in r²SCAN+rVV10, 0.35 (39%) in optB88-vdW and 0.16 (18%) in RPBE. On average rev-vdW-DF2 put the 7 from the gas 0.56 eV (77%) too low, the 5 splittings on the surface 0.29 eV (31%) too low and the 3 recombinations 0.28 eV (22%) too high. In rev-vdW-DF2, 29 differences between them of over 0.2 eV (0.87 on average) were 58% off, and 86% had the right sign. So rev-vdW-DF2 missed our pass mark (0.2 eV and 25%, with differences under 50% off and 85% right in sign). RPBE met it. Trends between faces are barely tested. No measured case had a halogen, a precursor or a large ligand, or was on Mo or a silicide.", "A random 162 steps were searched again on PET-MAD alone, about three times as hard and from another seed. In rev-vdW-DF2 its top was over 0.1 eV lower (about 14% of a typical barrier) in 24, and that much higher in 11. Only 10 of the lower ones were converged saddles that lead to the products, and those were at most 0.5 eV lower.", "As a test of the program alone, VASP made r²SCAN+rVV10 single points on the same structures for 1099 steps of smaller fragments without spin. Its barriers differed from our DFT code's by a mean 0.004 eV (0.6% of their mean size), and by at most 0.03."], "outcome": "The top is a saddle that was converged on DFT's forces, with a negative curvature along its mode. DFT relaxations from its two sides gave the structures before and after it. Those could stop at 0.05 eV/Å, so either may be a shelf and no true minimum.", "top_above_the_reactants_eV": {"rev-vdW-DF2": 1.12, "r²SCAN+rVV10": 1.28, "optB88-vdW": 1.17, "RPBE": 0.9, "range": "0.38 eV, 34% of their mean size (0.16 eV without RPBE)"}, "reaction_energy_eV": {"rev-vdW-DF2": 0.84, "r²SCAN+rVV10": 0.72, "optB88-vdW": 0.96, "RPBE": 0.99, "range": "0.27 eV, 31% of their mean size (0.24 eV without RPBE)", "signs": "agree"}, "rates": {"about": "By transition-state theory, at kT/h over the highest in free energy of the top and the two sides, with no tunnelling, diffusion or count of equivalent paths. Where two fragments meet, a constant is per site, and is to be multiplied by both coverages. The adsorbate's atoms vibrate harmonically on a rigid slab, with imaginary modes and those under 50 cm⁻¹ raised to that, which understates the entropy of what is loosely bound.", "°C": [200, 300, 400], "forward": {"rev-vdW-DF2_zero_point_change_to_the_top_eV": -0.19, "rev-vdW-DF2_prefactor_over_the_top_at_300_°C_per_s": "1.7e+13", "log10_rate_constant_per_s": {"rev-vdW-DF2": [3.3, 5.1, 6.4], "r²SCAN+rVV10": [1.5, 3.6, 5.1], "optB88-vdW": [2.7, 4.7, 6.0], "RPBE": [4.1, 5.7, 6.9], "range": [2.6, 2.1, 1.8], "range_without_RPBE": [1.8, 1.5, 1.3]}}, "backward": {"rev-vdW-DF2_zero_point_change_to_the_top_eV": -0.02, "rev-vdW-DF2_prefactor_over_the_top_at_300_°C_per_s": "2.6e+13", "log10_rate_constant_per_s": {"rev-vdW-DF2": [10.6, 11.2, 11.5], "r²SCAN+rVV10": [7.5, 8.6, 9.4], "optB88-vdW": [11.4, 11.8, 12.1], "RPBE": [13.0, 13.1, 13.1], "range": [5.5, 4.5, 3.7], "range_without_RPBE": [3.9, 3.2, 2.7]}}}, "in_rev-vdW-DF2": {"apart": {"CCCHCHO*": "C to 3 Cu; O to 2 Cu", "CCCHCO*": "C to 3 Cu; C to 1 Cu; C to 2 Cu; O to 1 Cu", "H*": "H to 3 Cu"}, "along_the_path": {"before": {"eV_against_the_top_on_the_structures_mesh": -0.54, "parting_C5–H6_Å": 1.16, "bonded": "C to 3 Cu; C to 1 Cu"}, "top": {"eV_against_the_top_on_the_structures_mesh": 0.0, "parting_C5–H6_Å": 1.9, "bonded": "C to 3 Cu; C to 1 Cu; H to 2 Cu"}, "after": {"eV_against_the_top_on_the_structures_mesh": -0.13, "parting_C5–H6_Å": 3.4, "bonded": "C to 3 Cu; H to 3 Cu"}}, "at_the_top": {"bonds_to_the_slab_Å": {"C1–Cu(s)": [1.97, 1.97, 2.1], "C2–Cu(s)": [2.25], "H6–Cu(s)": [1.75, 1.75]}, "own_bonds_Å": {"C1–C2": 1.27, "C2–C3": 1.38, "C3–H4": 1.1, "C3–C5": 1.37, "C5–O7": 1.17}, "bader_charge_e": -0.77, "bader_charges_e": {"C1": -0.3, "C2": -0.33, "C3": 0.13, "H4": 0.1, "C5": 0.93, "H6": -0.24, "O7": -1.05}, "work_function_eV": {"clean": 5.02, "with_it": 4.68}, "d_band_centre_of_the_bonded_atoms_when_clean_eV": -2.44, "largest_move_of_a_slab_atom_Å": 0.11, "wavenumbers_cm-1": "323i 26 111 111 127 221 286 358 416 467 520 613 622 801 819 1017 1123 1333 1862 1986 3024", "structure_Å": "C1 0.00 0.00 1.37; C2 0.85 0.48 2.19; C3 1.66 0.94 3.21; H4 1.39 0.77 4.26; C5 2.83 1.62 3.02; H6 2.85 1.64 1.13; O7 3.79 2.17 3.41; Cu(s) -1.27 0.77 0.08; Cu(s) 0.03 -1.50 0.08; Cu(s) 1.42 0.81 0.04; Cu(s) 3.91 0.78 0.03; Cu(s) 2.64 2.99 0.04"}}, "notes": ["In RPBE the top lies below the reactants or the products, so the barrier is only the rise to the higher of those."], "run_times": ["a search for a fragment's poses with the learned potential PET-MAD (71 atoms): 687 s on 16 vCPUs (AMD EPYC).", "a search for a step's saddles with the learned potential PET-MAD (71 atoms): 1,258 s on 16 vCPUs (Intel Xeon).", "rev-vdW-DF2 search for a saddle and its ends in our DFT code, with the learned potential PET-MAD choosing the steps, 2 runs (71 atoms): 528 to 1,023 s each on 16 vCPUs (AMD EPYC).", "rev-vdW-DF2 relaxation of a slab in our DFT code (64 atoms): 33 s on 16 vCPUs (AMD EPYC).", "rev-vdW-DF2 single point on a slab in our DFT code, with a search for lower electronic states, 3 runs (64 to 71 atoms): 22 to 448 s each on 16 vCPUs (AMD EPYC, Intel Xeon).", "r²SCAN+rVV10 single point on a slab in our DFT code, with a search for lower electronic states, 2 runs (64 to 71 atoms): 210 to 302 s each on 16 vCPUs (AMD EPYC, Intel Xeon).", "optB88-vdW single point on a slab in our DFT code, with a search for lower electronic states, 2 runs (64 to 71 atoms): 68 to 73 s each on 16 vCPUs (AMD EPYC, Intel Xeon).", "RPBE single point on a slab in our DFT code, with a search for lower electronic states, 2 runs (64 to 71 atoms): 50 to 168 s each on 16 vCPUs (AMD EPYC, Intel Xeon).", "searches for saddles and their ends with a learned potential, and not DFT (71 atoms): 6 s on one shared H100.", "rev-vdW-DF2 force constants of an adsorbate by finite differences in our DFT code, 2 runs (71 atoms): 402 to 804 s each on 16 vCPUs (Intel Xeon)."]}